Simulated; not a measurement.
{"formula": "Sc8FeGa2", "space_group": "C2/m", "property": "magnetic ground state among collinear orders", "method": {"name": "r²SCAN", "program": "dft", "known_error": "On metals of V to Ni other than oxides and halides in our tests, it told rightly whether a magnet has a net moment or is an antiferromagnet in 82 of 96, made strong magnets' net moments 14% too large on average, and gave moments to 13 of 22 that have no magnetic order. Its competing phases and elements may have used any of our builds. Put on one zero, their energies agreed within 0.13 meV per atom in nine of ten, but about one magnetic run in fifty ended in another state."}, "notes": ["The moments are spins alone, and a site's is that within a sphere whose radius is about 0.4 of its atom's shortest bond.", "A label such as Sc1 counts that element's sites, in the structure's order.", "The polarisation is averaged over about 0.1 eV.", "Moments that are too large can reverse the polarisation's sign, as they do in iron.", "r²SCAN puts the magnetic metals Cr, Fe and Co too low in energy beside many of their compounds, so one that has been made can seem unstable, most of all where that element is among its competing phases.", "In our tests r²SCAN made most magnetic metals' net moments too large, a few by over half. A weak moment can be several times too large, and even a large one may not be real."], "caution": "Some of these results are doubtful; see the notes after them.", "values": {"magnetic_order": "ferrimagnetic", "kind_of_order_is_decided_in_this_method": true, "net_moment_μB_per_formula_unit": 2.98, "magnetisation_T": 0.15, "site_moments_μB": {"Sc1": 0.24, "Sc2": 0.22, "Sc3": 0.39, "Sc4": 0.26, "Fe": -1.0, "Ga": -0.07}, "spin_polarisation_at_fermi_level_percent": 45, "list_of_orders": [{"order": "the ground state's order (spins opposed in none of the Sc3–Sc3 pairs at 3.73 Å, all of the Fe–Sc3 pairs at 3.80 Å, none of the Fe–Fe pairs at 4.89 Å and none of the Sc3–Sc3 pairs at 4.97 Å)", "energy_meV_per_magnetic_atom": 0}, {"order": "another order (0.1 μB on Sc)", "energy_meV_per_magnetic_atom": 51}, {"order": "spins opposed in half of the Sc3–Sc3 pairs at 3.73 Å, half of the Fe–Sc3 pairs at 3.80 Å, all of the Fe–Fe pairs at 4.89 Å and half of the Sc3–Sc3 pairs at 4.97 Å (0.2 μB on Sc)", "energy_meV_per_magnetic_atom": 74}, {"order": "spins opposed in all of the Sc3–Sc3 pairs at 3.73 Å, all of the Fe–Sc3 pairs at 3.80 Å, none of the Fe–Fe pairs at 4.89 Å and none of the Sc3–Sc3 pairs at 4.97 Å (0.2 μB on Sc)", "energy_meV_per_magnetic_atom": 83}]}, "structure": {"cell": {"a": 15.894, "b": 4.893, "c": 6.354, "beta": 112.9}, "sites": [["Sc", "4i", 0.0981, 0, 0.4162], ["Sc", "4i", 0.1486, 0, 0.9338], ["Sc", "4i", 0.304, 0, 0.7353], ["Sc", "4i", 0.4871, 0, 0.2224], ["Fe", "2a", 0, 0, 0], ["Ga", "4i", 0.3224, 0, 0.3114]], "relaxed_in": "r²SCAN", "starting_structure": "a calculated one from the Alexandria database"}, "ground_state": {"method": "r²SCAN", "program": "dft", "energy_above_hull_meV_per_atom": 66}, "notes_on_the_results": {"notes": ["By their coarse meshes of k-points, the list's energies can be several meV off.", "The largest moments, on Fe, are outweighed by an opposed spin that is spread over the other atoms and between them.", "No state is clearly lower than this one, of those found from 19 collinear starts. The list's distances and energies, per Fe, are from rougher runs with fewer k-points, on the structure relaxed from parallel spins. Some spins of a parallel start turned over by themselves, so there is no relaxed parallel state to compare with. The list leaves out further states, from +79 up."]}}